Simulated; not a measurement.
{"material": "RuAl(110) on Mo₂N(101) (anti-anatase structure)", "family": "metal films on ceramics with which they would react", "design": {"metal": "RuAl(110)", "substrate": "Mo2N(101)"}, "interface": "RuAl(110) on Mo₂N(101) (anti-anatase structure)", "metal_structure": "caesium chloride", "model": "A clean film on a clean face, at 0 K. It is strained to a common cell with at least six of its atoms to a layer, and never to a smaller one or a multiple of that, even where the two lattices match, so it usually meets the face at many different sites. The work of adhesion is the work to part them, or twice the metal's surface energy if that is less. The contact angle follows from it by the Young–Dupré equation.", "method": "r²SCAN+rVV10 with PAW at 450 eV, in the DFT code. The learned potential PET-MAD searched for the face's reconstruction and the film's placing, and DFT relaxed the lowest that it found, with the ceramic's lower half held and the film's outer layers rigid. There is no dipole correction. Each material's crystal and surface energy, and an insulator's band edges, were calculated once beforehand, and aren't among this design's timed runs.", "check_against_measurements": {"summary": "This method failed its check. On 45 pairs that would react, changes in the work of adhesion were 1.3 J/m² from those of liquid drops, mostly read at second hand, where 0.45 was allowed and predicting none gives 0.94. Under half of the large changes had the right sign. The drops' works were divided by 0.78, for temperature. A real drop lies on the products of its reaction, while this film lies on the unreacted crystal. The angle was not scored, and the height and any barrier are unchecked.", "properties": {}}, "warnings": ["The film is perfectly ordered, and none of its elements is let gather at a face. Its contact angle is only formal."], "caution": "Some of these results are doubtful; see the notes after them.", "work_of_adhesion_J_per_m2": 4.0, "work_to_part_J_per_m2": 4.0, "work_to_part_before_sides_relax_J_per_m2": 4.81, "work_to_part_by_PET_MAD_J_per_m2": 3.43, "given_back_as_sides_relax_J_per_m2": {"film": 0.21, "ceramic": 0.61}, "contact_angle_degrees": 61, "metal_surface_energy_J_per_m2": 2.7, "ceramic_surface_energy_mean_of_both_faces_J_per_m2": 2.63, "first_layer_above_highest_ceramic_atom_angstrom": 1.46, "first_layer_to_nearest_ceramic_atom": {"Al–Mo": {"least_angstrom": 2.6, "mean_angstrom": 2.74, "film_atoms": 3, "film_atoms_near_the_least": 3, "near_means_within_angstrom": 0.35}, "Al–N": {"least_angstrom": 1.99, "mean_angstrom": 2.3, "film_atoms": 3, "film_atoms_near_the_least": 2, "near_means_within_angstrom": 0.35}, "Ru–Mo": {"least_angstrom": 2.43, "mean_angstrom": 2.6, "film_atoms": 3, "film_atoms_near_the_least": 2, "near_means_within_angstrom": 0.35}, "Ru–N": {"least_angstrom": 2.16, "mean_angstrom": 2.19, "film_atoms": 3, "film_atoms_near_the_least": 3, "near_means_within_angstrom": 0.35}}, "in_the_top_angstrom_of_a_cell_of_the_bare_face": "1 N and 1 Mo", "area_angstrom2": 38.1, "film_principal_strains": [0.0089, 0.0046], "angle_as_laid_between_film_shortest_in_plane_bond_and_face_shortest_repeat_degrees": 35.1, "k_mesh": [6, 3, 1], "crystals": ["Mo₂N is indexed in I41/amd, with a = 4.248 Å, c = 7.903 Å, as DFT relaxed it. It started from the Crystallography Open Database's entry 1541975, which PET-MAD relaxed first.", "RuAl is indexed in Pm-3m, with a = 2.977 Å, as DFT relaxed it. It started from the Crystallography Open Database's entry 1527371, which PET-MAD relaxed first."], "structure_relaxed_by_PET_MAD": {"cell_angstrom": [[1.818, 3.839, 0.0], [-8.11, 3.839, 0.0], [0.0, 0.0, 29.177]], "elements": ["Mo", "Mo", "N", "N", "N", "N", "Mo", "Mo", "Mo", "Mo", "Mo", "Mo", "Mo", "Mo", "N", "N", "N", "N", "Mo", "Mo", "Mo", "Mo", "Mo", "Mo", "Mo", "Mo", "N", "N", "N", "N", "Mo", "Mo", "Mo", "Mo", "Mo", "Mo", "Al", "Al", "Al", "Ru", "Ru", "Ru", "Al", "Al", "Al", "Ru", "Ru", "Ru", "Al", "Al", "Al", "Ru", "Ru", "Ru", "Al", "Al", "Al", "Ru", "Ru", "Ru"], "positions_angstrom": [[1.42, 4.019, 5.693], [-3.543, 4.019, 5.693], [0.513, 2.096, 5.5], [-2.633, 5.936, 5.5], [-0.263, 4.812, 6.407], [-5.227, 4.812, 6.407], [-1.127, 2.87, 6.519], [-4.273, 6.709, 6.519], [-1.851, 5.567, 7.386], [-6.815, 5.567, 7.386], [0.803, 4.306, 8.244], [-4.16, 4.306, 8.244], [-1.637, 3.115, 9.161], [-4.783, 6.954, 9.161], [-0.841, 5.085, 9.241], [-5.805, 5.085, 9.241], [-0.175, 0.083, 10.17], [-3.321, 3.922, 10.17], [0.646, 2.044, 10.222], [-4.318, 2.044, 10.222], [-1.866, 0.876, 11.168], [-5.035, 4.737, 11.158], [-2.276, 3.426, 12.007], [-5.443, 7.266, 12.05], [0.095, 2.269, 12.888], [-3.098, 6.208, 12.831], [0.984, 4.177, 12.987], [-3.983, 4.276, 12.888], [-3.029, 2.173, 15.767], [-5.446, 5.976, 15.882], [-0.651, 4.97, 13.953], [-5.572, 5.005, 14.017], [-8.125, 3.756, 14.855], [-3.125, 3.847, 14.708], [-0.696, 2.556, 15.304], [-3.475, 6.354, 15.343], [-2.214, 5.641, 17.511], [-4.941, 7.095, 17.521], [-7.636, 8.242, 17.4], [-1.869, 3.12, 17.359], [-4.52, 4.506, 17.176], [-7.142, 5.731, 17.15], [-3.172, 3.818, 19.5], [-5.835, 5.11, 19.481], [-8.53, 6.359, 19.468], [-0.875, 5.053, 19.478], [-3.58, 6.39, 19.473], [-6.286, 7.67, 19.463], [-2.23, 5.734, 21.572], [-4.933, 7.013, 21.572], [-7.636, 8.293, 21.572], [-1.787, 3.174, 21.572], [-4.49, 4.454, 21.572], [-7.193, 5.734, 21.572], [-3.138, 3.814, 23.677], [-5.842, 5.094, 23.677], [-8.545, 6.374, 23.677], [-0.878, 5.094, 23.677], [-3.581, 6.374, 23.677], [-6.284, 7.653, 23.677]]}, "structure_relaxed_by_DFT": {"cell_angstrom": [[1.818, 3.839, 0.0], [-8.11, 3.839, 0.0], [0.0, 0.0, 29.177]], "elements": ["Mo", "Mo", "N", "N", "N", "N", "Mo", "Mo", "Mo", "Mo", "Mo", "Mo", "Mo", "Mo", "N", "N", "N", "N", "Mo", "Mo", "Mo", "Mo", "Mo", "Mo", "Mo", "Mo", "N", "N", "N", "N", "Mo", "Mo", "Mo", "Mo", "Mo", "Mo", "Al", "Al", "Al", "Ru", "Ru", "Ru", "Al", "Al", "Al", "Ru", "Ru", "Ru", "Al", "Al", "Al", "Ru", "Ru", "Ru", "Al", "Al", "Al", "Ru", "Ru", "Ru"], "positions_angstrom": [[1.42, 4.019, 5.693], [-3.543, 4.019, 5.693], [0.513, 2.096, 5.5], [-2.633, 5.936, 5.5], [-0.263, 4.812, 6.407], [-5.227, 4.812, 6.407], [-1.127, 2.87, 6.519], [-4.273, 6.709, 6.519], [-1.851, 5.567, 7.386], [-6.815, 5.567, 7.386], [0.803, 4.306, 8.244], [-4.16, 4.306, 8.244], [-1.637, 3.115, 9.161], [-4.783, 6.954, 9.161], [-0.841, 5.085, 9.241], [-5.805, 5.085, 9.241], [-0.175, 0.083, 10.17], [-3.321, 3.922, 10.17], [0.646, 2.044, 10.222], [-4.318, 2.044, 10.222], [-1.847, 0.874, 11.152], [-5.02, 4.748, 11.143], [-2.257, 3.426, 12.016], [-5.445, 7.281, 12.031], [0.112, 2.267, 12.904], [-3.116, 6.193, 12.813], [0.979, 4.177, 12.988], [-3.996, 4.241, 12.868], [-3.162, 2.118, 15.739], [-5.493, 5.929, 15.855], [-0.678, 4.982, 13.942], [-5.607, 4.982, 13.96], [-8.126, 3.747, 14.843], [-3.156, 3.812, 14.685], [-0.689, 2.603, 15.292], [-3.532, 6.348, 15.306], [-2.279, 5.611, 17.464], [-4.984, 7.047, 17.489], [-7.674, 8.225, 17.339], [-1.95, 3.114, 17.308], [-4.542, 4.444, 17.152], [-7.199, 5.692, 17.155], [-3.221, 3.796, 19.46], [-5.877, 5.088, 19.449], [-8.567, 6.34, 19.421], [-0.917, 5.032, 19.398], [-3.622, 6.359, 19.43], [-6.332, 7.649, 19.407], [-2.274, 5.711, 21.512], [-4.977, 6.991, 21.512], [-7.68, 8.271, 21.512], [-1.831, 3.152, 21.513], [-4.534, 4.432, 21.513], [-7.238, 5.711, 21.513], [-3.183, 3.792, 23.618], [-5.886, 5.072, 23.618], [-8.589, 6.351, 23.618], [-0.922, 5.072, 23.618], [-3.626, 6.351, 23.618], [-6.329, 7.631, 23.618]]}, "notes_on_the_results": {"warnings": ["This interface has reacted: the film has pulled 1 Mo out of place, breaking each one's shortest bond to the ceramic. So these works are not those of an intact interface.", "By PET-MAD's energies of known phases, these two would react, by 0.18 eV an atom. This is their contact before any new phase has grown."]}, "run_times": ["search of a film's placings with PET-MAD (60 atoms): 63 s on 16 vCPUs (Intel Xeon).", "r²SCAN+rVV10 relaxation of a slab, 5 runs (24 to 60 atoms): 37 to 359 s each on 16 vCPUs (AMD EPYC, Intel Xeon)."]}